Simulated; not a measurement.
{"formula": "Tl2RuW3O12", "space_group": "C2/m", "property": "a calculation that gave no result", "of": {"calculation": "a calculation of field gradients", "settings": {"element": "O", "spin_orbit": false}}, "method": {"name": "a calculation of field gradients, for the crystal as relaxed in r²SCAN", "program": "dft"}, "notes": ["The remaining notes are on the crystal's structure and ground state.", "The magnetic orders were compared without spin–orbit coupling, which is strong on Ru, and can change which is lowest.", "r²SCAN can choose the wrong magnetic order, or give one to a crystal that really has none."], "caution": "The crystal's structure or ground state is in some doubt; see the notes after the results.", "structure": {"cell": {"a": 12.51, "b": 7.258, "c": 7.243, "beta": 124.84}, "sites": [["Tl", "4i", 0.3416, 0, 0.6331], ["Ru", "2a", 0, 0, 0], ["W", "2c", 0, 0, 0.5], ["W", "4e", 0.25, 0.25, 0], ["O", "4i", 0.0628, 0, 0.32], ["O", "4i", 0.3111, 0, 0.0559], ["O", "8j", 0.1281, 0.1836, 0.6898], ["O", "8j", 0.1284, 0.1877, 0.0632]], "relaxed_in": "r²SCAN", "starting_structure": "a calculated one from the Alexandria database"}, "ground_state": {"method": "r²SCAN", "program": "dft", "energy_above_hull_meV_per_atom": 54, "magnetic_order": "antiferromagnetic"}, "notes_on_the_results": {"notes": ["The electrons settled in another state when they were calculated again.", "The remaining notes are on the crystal's structure and ground state.", "The crystal's relaxation began in space group R-3m with 18 atoms in the primitive cell, and didn't keep that symmetry.", "The ground state's band edges weren't searched for again with spin–orbit coupling, so its gap with that may be too wide.", "Without a U, the gap in r²SCAN of a compound with moments on an open d shell can be several times too narrow."]}, "run_times": {"this_calculation": ["r²SCAN single point with electric field gradients, 3 runs (36 atoms, 75 k-points, spin-polarised): 26 s to 3.9 min each on 16 vCPUs, summing to 5.1 min."]}}